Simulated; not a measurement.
{"formula": "RuGa2", "space_group": "Fddd", "property": "doping limits", "method": {"name": "r²SCAN supercells of the charged native defects, at one k-point, corrected for their size, and set against HSE06's band edges", "program": "VASP 6.6.1, with our DFT code for the band edges and the permittivity, and pydefect 0.10.1 for the correction", "known_error": "Where two crystals' limits differed by 0.75 eV or more, the one with the lower value had reached the higher measured carrier density in 26 of 26 p-type pairs, mostly against three oxides, and 36 of 47 n-type ones, and in wide gaps the limits can be too hopeful by 0.7 eV or more."}, "notes": ["The limits are from vacancies of Ru and Ga; interstitial Ru and Ga; the antisites Ru on Ga and Ga on Ru. Net charges are in brackets, with any spin. The elements' usual charges are no guide here, so each is taken with its electrons paired at growing charges of both signs, up to one that is too great for it, and beyond 4 only as far as its ions' full charges lead. Unpaired electrons are tried where one of those states has a level for them. A listed state needn't be the defect's stable one anywhere in the gap, and at a high charge may include carriers that the host traps beside it. A defect that rebuilds its bonds in a way that wasn't calculated may cost less, which would make a limit too hopeful. The supercell has 48 atoms, and its images lie 9.5 Å apart. There, at one mean-value k-point, away from Γ, VASP relaxed 75 defect structures with PBEsol, and then, with r²SCAN, each defect's best at each charge that it held. A relaxation stops, often at its first step in the second functional, once it is predicted to gain under 4 meV more in the first or 8 meV in the second, and that gain is counted. One that runs out of steps may have up to 50 meV left. The size correction (after Kumagai and Oba) uses a static permittivity of 39 to 95 by axis.", "A limit is the Fermi level at which the first of these native defects costs nothing, and says nothing of whether a dopant dissolves or is shallow.", "The remaining notes are on the crystal's structure and ground state.", "In an intermetallic compound, boride, carbide or silicide of a transition metal, the gap in r²SCAN can be too wide as well as too narrow."], "structure": {"origin_choice": 2, "cell": {"a": 4.726, "b": 8.186, "c": 8.682}, "sites": [["Ru", "8a", 0.125, 0.125, 0.125], ["Ga", "16f", 0.125, 0.4556, 0.125]], "relaxed_in": "r²SCAN", "starting_structure": "a calculated one from the Materials Project"}, "values": {"host_band_gap_eV": 0.58, "p_type_limit_above_valence_band_eV": -1.04, "n_type_limit_below_conduction_band_eV": 0.11, "growth_for_these_limits": "the best for each doping"}, "ground_state": {"method": "r²SCAN", "program": "our DFT code", "energy_above_hull_meV_per_atom": 0, "magnetic_order": "none"}, "notes_on_the_results": {"notes": ["Aligned by the mean electrostatic potential, HSE06's valence-band top lies 0.12 eV below r²SCAN's, and its conduction-band bottom 0.19 eV above r²SCAN's, whose gap is 0.28 eV with the supercell's settings. The chemical potentials are bounded by the crystal's competing phases, calculated in our DFT code with r²SCAN at 0 K. Any lower form of its own formula is ignored.", "p-type limit: −1.04 eV, counted from the valence-band top into the gap, and so inside the band. Only with the Fermi level there would Ru on Ga (4+, spin 1/2) and Ga on Ru (4+, spin 1/2) cost nothing. This is in the growth that favours p-type doping most, with chemical potentials, counted from the elements at 0 K, of −0.19 eV for Ru and −0.56 eV for Ga.", "In that growth, with the Fermi level at the valence-band top, the formation energies, in the order in which the donors would pin it, are 4.17 eV for Ru on Ga (4+, spin 1/2), 4.17 eV for Ga on Ru (4+, spin 1/2), 3.34 eV for Ru on Ga (3+, spin 1), 2.45 eV for the Ru vacancy (2+), 3.89 eV for Ga on Ru (3+), 2.87 eV for Ru on Ga (2+, spin 1/2), 5.26 eV for interstitial Ga (3+), 7.35 eV for interstitial Ru (4+), 4.09 eV for Ga on Ru (2+, spin 1/2), 6.74 eV for interstitial Ru (3+, spin 1/2), 2.40 eV for the Ru vacancy (+, spin 1/2), 2.51 eV for Ru on Ga (+), 6.48 eV for interstitial Ru (2+), 4.34 eV for Ga on Ru (+), 6.17 eV for interstitial Ga (+) and 6.47 eV for interstitial Ru (+, spin 1/2). Where a defect costs more at a greater charge, by these energies it never takes that charge with the Fermi level in the gap. Ru on Ga (4+, spin 1/2) has 5 Ru at 2.52 to 2.62 Å and 5 Ga at 2.60 to 2.76 Å, where Ga had 5 Ru at 2.56 to 2.74 Å and 5 Ga at 2.58 to 2.77 Å.", "n-type limit: 0.11 eV, counted from the conduction-band bottom into the gap. With the Fermi level there, the Ga vacancy (3−) costs nothing. By HSE06's edges that is too near the edge to tell whether n-type doping is hindered. This is in the growth that favours n-type doping most, with chemical potentials, counted from the elements at 0 K, of −0.77 eV for Ru and −0.27 eV for Ga, in equilibrium with solid RuGa₃ from the Materials Project.", "In that growth, with the Fermi level at the conduction-band bottom, the formation energies, in the order in which the acceptors would pin it, are −0.34 eV for the Ga vacancy (3−), 2.27 eV for Ru on Ga (4−, spin 1/2), 2.12 eV for Ru on Ga (3−), 2.39 eV for Ru on Ga (2−, spin 1/2), 2.75 eV for Ru on Ga (−, spin 1), 6.68 eV for interstitial Ru (2−) and 6.94 eV for interstitial Ru (−, spin 1/2). Where a defect costs more at a greater charge, by these energies it never takes that charge with the Fermi level in the gap. Around the Ga vacancy (3−), its 5 nearest Ru (at first 2.56 to 2.74 Å away) move about 0.05 Å outwards, and its 5 nearest Ga (at first 2.58 to 2.77 Å away) move by 0.2 to 0.4 Å inwards.", "The Ru vacancy (4+), the Ru vacancy (3+), the Ga vacancy (+) and the Ga vacancy (−) are left out, since each doesn't hold that charge here, and takes electrons from the valence band or from distant atoms. Interstitial Ga (2+), the Ru vacancy (2−), the Ru vacancy (−), interstitial Ru (4−), interstitial Ru (3−), interstitial Ga (−) and Ga on Ru (−) are left out, since each doesn't hold that charge here, and gives electrons to the conduction band or to distant atoms. Whether a defect holds a charge was tested only in PBEsol or r²SCAN, so a state that is left out might be held with the Fermi level between r²SCAN's band edge and HSE06's. Both limits lie beyond r²SCAN's own band edges, so such a state could pin the Fermi level sooner. A hole or an electron in a wide orbital that is made of a band's own states is taken to move with that band's edge from r²SCAN to HSE06. The formation energies above include that change, which is 0.38 eV for interstitial Ga (+), 0.12 eV for Ru on Ga (4+, spin 1/2), 0.38 eV for Ga on Ru (+), 0.19 eV for Ga on Ru (2+, spin 1/2), 0.38 eV for interstitial Ru (2−), 0.19 eV for interstitial Ru (−, spin 1/2) and 0.38 eV for Ru on Ga (4−, spin 1/2). Far inside a band, a charge state that wasn't calculated can form first. So may one that the defect doesn't hold at the band's edge. Such a limit can therefore be too hopeful, by up to about 1 eV."]}, "run_times": {"this_property": ["Our DFT code, r²SCAN single point (6 atoms, 5×5×5 k-mesh): 5 s on 4 vCPUs (AMD EPYC).", "Our DFT code, HSE06 single point with band energies (6 atoms, 6×6×6 k-mesh, bands at 5 k-points): 66 s on 16 vCPUs (AMD EPYC).", "Our DFT code, r²SCAN single point with band energies (6 atoms, 6×6×6 k-mesh, bands at 4 k-points): 6 s on 4 vCPUs (AMD EPYC).", "Our DFT code, r²SCAN DFPT Γ-point phonons, permittivity and Born charges with their ground state (6 atoms, 256 k-points, 11×11×11 k-mesh for the density and further k-points of its own for the field's response): 62 s on 16 vCPUs (AMD EPYC).", "pydefect, finite-size charge corrections, 109 runs: 2 to 4 s each on 4 vCPUs, summing to 5.7 min.", "Its runs, timed or not, include those on the perfect crystal, and any on an element, but not those behind its hull of competing phases."]}}